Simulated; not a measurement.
{"formula": "PbNiUO6", "space_group": "P312", "property": "orbital make-up of the electronic states", "method": {"name": "r²SCAN+U (U = 2.4 eV on Ni and 1 eV on uranium), with Löwdin's projections of the states", "program": "dft", "known_error": "We haven't tested it with a U on an f shell, and without a U another choice of orbitals often changes a share by 10 to 60% of itself, and typically moves a centre by 0.1 eV, or by 0.3 for an early metal's d and 0.7 for a metal's p."}, "notes": ["The DFT code projects the states on free atoms' orbitals, made orthogonal by Löwdin's method, and our own script averages over energy, so counts and shares are approximate.", "A shell's centre is the mean energy of the middle 80% of its filled states, over all its element's atoms, and its marks are the means around their 10% and 90% points. Its count includes its share of the bonds, so a formally empty shell has one too.", "What a shell has below the lowest energy that is counted, as in the 2s bands of N, O and F, is left out, so its count can be short.", "Energies are from the valence-band top, and states are counted down to −12 eV, or −17 for Pb 6s. A shell may have gaps between its marks, so its centre is a mean and needn't be a level. Weight in a distant band can pull a mark far out, and the centre too.", "The U lowers the filled states of the shell that it acts on and raises the empty ones, so these figures depend on its size.", "In reality the 5f states of U are much changed by spin–orbit coupling and by correlation, which are left out, so their figures are only a rough guide.", "The shares of the highest filled and the lowest empty state are means over any states that are degenerate with them. Those within 0.3 eV can differ, since a flatter band nearby can outweigh that state.", "The rest of the states lies in shells that aren't named, such as most elements' outer s, or in no orbital, as between the atoms. Most metals' empty p shells aren't projected on, so their neighbours' counts and shares take in part of that weight.", "The d shell of U is wide enough to take in part of the neighbours' states, so its weight in the filled states can be too high.", "These states are calculated without spin–orbit coupling, which would split Pb 6p.", "The remaining notes are on the crystal's structure and ground state.", "In our tests on oxides of divalent Mn or Ni, the gap in r²SCAN with a U was mostly too narrow, by up to 1.8 eV.", "With spin–orbit coupling a gap in r²SCAN+U is usually too narrow, so it needn't be nearer the real one than the gap without.", "r²SCAN+U can choose the wrong magnetic order, or give one to a crystal that really has none."], "values": {"filled_shells": {"Pb 6s": {"electrons_per_atom": 1.0, "centre_eV": -7.18, "lower_mark_eV": -10.8, "upper_mark_eV": -3.9}, "Pb 6p": {"electrons_per_atom": 0.8, "centre_eV": -3.9, "lower_mark_eV": -5.1, "upper_mark_eV": -1.4}, "Ni 3d": {"electrons_per_atom": 8.2, "centre_eV": -2.66, "lower_mark_eV": -5.0, "upper_mark_eV": -0.7}, "U 6d": {"electrons_per_atom": 1.7, "centre_eV": -3.66, "lower_mark_eV": -5.5, "upper_mark_eV": -1.7}, "U 5f": {"electrons_per_atom": 2.4, "centre_eV": -2.01, "lower_mark_eV": -3.9, "upper_mark_eV": -0.8}, "O 2p": {"electrons_per_atom": 4.7, "centre_eV": -2.39, "lower_mark_eV": -4.8, "upper_mark_eV": -0.6}}, "shares_within_0.3_eV_of_the_valence_band_top_percent": {"O 2p": 73, "Ni 3d": 18, "U 5f": 4, "the rest": 5}, "shares_within_0.3_eV_of_the_conduction_band_bottom_percent": {"U 5f": 39, "Pb 6s": 25, "O 2p": 22, "Ni 3d": 2, "U 6d": 1, "Pb 6p": 1, "the rest": 10}, "shares_of_the_highest_filled_state_percent": {"O 2p": 76, "Ni 3d": 16, "U 5f": 3, "the rest": 5}, "shares_of_the_lowest_empty_state_percent": {"U 5f": 33, "Pb 6s": 25, "O 2p": 24, "Ni 3d": 3, "the rest": 14}}, "structure": {"cell": {"a": 5.28, "c": 4.776}, "sites": [["Pb", "1a", 0, 0, 0], ["Ni", "1d", "1/3", "2/3", 0.5], ["U", "1f", "2/3", "1/3", 0.5], ["O", "6l", 0.3397, -0.001, 0.7361]], "relaxed_in": "r²SCAN+U (U = 2.4 eV on Ni and 1 eV on uranium)", "starting_structure": "a calculated one from the Alexandria database"}, "ground_state": {"method": "r²SCAN+U", "program": "dft", "energy_above_hull_meV_per_atom": 57, "magnetic_order": "antiferromagnetic"}, "run_times": {"this_property": ["r²SCAN+U single point with density of states (18 atoms, 108 k-points, 864-point k-mesh for the density of states, spin-polarised): 84 s on 16 vCPUs (Intel Xeon)."]}}